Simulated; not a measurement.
{"series": "On fluorinated monoclinic HfO₂(-111), with 18.3 F per nm², AlL₃ hands one L to one Hf atom, and leaves with one of the surface's halogen atoms", "what_changes": "the ligand L", "about": "These values are gathered from the members' own records, and the series may have further members that aren't given here. A pair of members is compared in the methods that have both. The methods disagree on it if two put it in opposite orders, each by more than any stated margin, and it's otherwise too close to tell if one is within that margin. Signs are counted likewise. A percentage is null where the mean size is within the margin. Agreement between methods doesn't show that they're right.", "quantities": [{"quantity": "the largest rise on the whole way from the reactants to the products, any desorption included, in eV", "methods_and_checks": ["A model of a step in thermal atomic layer etching. Materials and reagents are varied systematically, so this pair needn't be a known or workable etch. A star marks what is bound to the surface. Each gas is the one written molecule, though some would condense or form dimers, as those of Al and Ga do strongly. Plane-wave PAW DFT on slabs in the DFT code, with no zero-point terms. A learned potential proposed the structures, r²SCAN+rVV10 converged them, and any other method is a single point on those. This sort missed our check against the temperatures at which chlorosilanes begin to exchange Cl for F on fluoride powders, which tests only an order. Over 14 cases, the path's highest point over the free reagent in r²SCAN+rVV10 put 16 of 22 like pairs (73%) in the measured order, where the mark was 75% and chance gives 50%. No other reagent or sort of surface was tested. Si(CH₃)₄, which doesn't react, lay above SiCl₄ on 5 of the 5 fluorides that have both values, where the mark was 5 of 6. No single step's measured barrier was found. RPBE has no dispersion term, so can put a state that dispersion binds, as it does a large adsorbed molecule, far too high. The methods' agreement is therefore also counted without it. A search with twice the effort and another seed led DFT to a highest saddle or a product over 0.1 eV lower in 8 of 28 repeated cases (by up to 1.19 eV), and to another sort of outcome in 3. On bare oxides alone, it found a lower one in 4 of 7. "], "members": [{"member": "CH₃", "note": "F* + Al(CH₃)₃ → CH₃* + AlF(CH₃)₂. Al goes to a terminal F of the same Hf atom. The Al–F bond is already made at the path's start, and its forming may have a barrier. In r²SCAN+rVV10 this path's own products lie 0.7 eV above the saddle. It's on the prepared surface, which can rebuild to a lower form. In r²SCAN+rVV10 it is the leaving molecule's desorption (with any later settling of the surface), after the exchange, from the most strongly bound state that a separate search found, into which no path was calculated. Along the path alone it's 1.50 eV. Its own record lists a doubt.", "r²SCAN+rVV10": 1.95, "HSE06-D3(BJ)": 1.99, "rev-vdW-DF2": 1.57, "RPBE": 1.17, "ωB97M-V": 1.92}, {"member": "Cl", "note": "F* + AlCl₃ → Cl* + AlFCl₂. Al goes to a bridging F of the same Hf atom. The path was followed only to where the leaving halogen is still bonded to the surface, so a saddle may follow, and the rise may be larger. It's on the prepared surface, which can rebuild to a lower form. In r²SCAN+rVV10 it is the leaving molecule's desorption (with any later settling of the surface), after the exchange, from the most strongly bound state that a separate search found, into which no path was calculated. Along the path alone it's 1.64 eV. No saddle was found on its path. Its own record lists a doubt.", "r²SCAN+rVV10": 2.0, "HSE06-D3(BJ)": 2.01, "rev-vdW-DF2": 1.59, "RPBE": 0.47, "ωB97M-V": 2.01}, {"member": "C₂H₅", "note": "F* + Al(C₂H₅)₃ → C₂H₅* + AlF(C₂H₅)₂. Al goes to a terminal F of the same Hf atom. The Al–F bond is already made at the path's start, and its forming may have a barrier. In r²SCAN+rVV10 this path's own products lie 0.7 eV above the saddle. It's on the prepared surface, which can rebuild to a lower form. In r²SCAN+rVV10 it is the leaving molecule's desorption (with any later settling of the surface), after the exchange, from the most strongly bound state that a separate search found, into which no path was calculated. Along the path alone it's 1.63 eV. Its own record lists a doubt.", "r²SCAN+rVV10": 2.2, "HSE06-D3(BJ)": 2.23, "rev-vdW-DF2": 1.78, "RPBE": 1.51}], "agreement": {"margin": 0.03, "all methods but RPBE": {"on_each_member's_sign": {"agree": 3, "disagree": 0}, "on_each_pair's_order": {"agree": 2, "disagree": 0, "too_close_to_tell": 1}}, "all methods": {"on_each_member's_sign": {"agree": 3, "disagree": 0}, "on_each_pair's_order": {"agree": 2, "disagree": 1}}, "HSE06-D3(BJ) against r²SCAN+rVV10": {"on_each_member's_sign": {"agree": 3, "disagree": 0}, "on_each_pair's_order": {"agree": 2, "disagree": 0, "too_close_to_tell": 1}, "mean_difference": 0.0267, "mean_absolute_difference_as_percent_of_the_mean_size": 1.3, "mean_absolute_difference_in_changes_between_members_as_percent_of_their_mean_size": 12.0}, "rev-vdW-DF2 against r²SCAN+rVV10": {"on_each_member's_sign": {"agree": 3, "disagree": 0}, "on_each_pair's_order": {"agree": 2, "disagree": 0, "too_close_to_tell": 1}, "mean_difference": -0.403, "mean_absolute_difference_as_percent_of_the_mean_size": 19.7, "mean_absolute_difference_in_changes_between_members_as_percent_of_their_mean_size": 16.0}, "ωB97M-V against r²SCAN+rVV10": {"on_each_member's_sign": {"agree": 2, "disagree": 0}, "on_each_pair's_order": {"agree": 1, "disagree": 0}, "mean_difference": -0.01, "mean_absolute_difference_as_percent_of_the_mean_size": 1.0, "mean_absolute_difference_in_changes_between_members_as_percent_of_their_mean_size": 80.0}, "RPBE against r²SCAN+rVV10": {"on_each_member's_sign": {"agree": 3, "disagree": 0}, "on_each_pair's_order": {"agree": 2, "disagree": 1}, "mean_difference": -1.0, "mean_absolute_difference_as_percent_of_the_mean_size": 48.8, "mean_absolute_difference_in_changes_between_members_as_percent_of_their_mean_size": 336.0}}}, {"quantity": "the saddle's energy from the gas, in eV", "methods_and_checks": ["A model of a step in thermal atomic layer etching. Materials and reagents are varied systematically, so this pair needn't be a known or workable etch. A star marks what is bound to the surface. Each gas is the one written molecule, though some would condense or form dimers, as those of Al and Ga do strongly. Plane-wave PAW DFT on slabs in the DFT code, with no zero-point terms. A learned potential proposed the structures, r²SCAN+rVV10 converged them, and any other method is a single point on those. This sort missed our check against the temperatures at which chlorosilanes begin to exchange Cl for F on fluoride powders, which tests only an order. Over 14 cases, the path's highest point over the free reagent in r²SCAN+rVV10 put 16 of 22 like pairs (73%) in the measured order, where the mark was 75% and chance gives 50%. No other reagent or sort of surface was tested. Si(CH₃)₄, which doesn't react, lay above SiCl₄ on 5 of the 5 fluorides that have both values, where the mark was 5 of 6. No single step's measured barrier was found. RPBE has no dispersion term, so can put a state that dispersion binds, as it does a large adsorbed molecule, far too high. The methods' agreement is therefore also counted without it. A search with twice the effort and another seed led DFT to a highest saddle or a product over 0.1 eV lower in 8 of 28 repeated cases (by up to 1.19 eV), and to another sort of outcome in 3. On bare oxides alone, it found a lower one in 4 of 7. "], "members": [{"member": "CH₃", "note": "F* + Al(CH₃)₃ → CH₃* + AlF(CH₃)₂. Al goes to a terminal F of the same Hf atom. The Al–F bond is already made at the path's start, and its forming may have a barrier. In r²SCAN+rVV10 this path's own products lie 0.7 eV above the saddle. It's on the prepared surface, which can rebuild to a lower form. Its own record lists a doubt.", "r²SCAN+rVV10": -0.44, "HSE06-D3(BJ)": -0.51, "rev-vdW-DF2": -0.26, "RPBE": 0.7, "ωB97M-V": -0.45}, {"member": "Cl", "note": "F* + AlCl₃ → Cl* + AlFCl₂. Al goes to a bridging F of the same Hf atom. It's on the prepared surface, which can rebuild to a lower form. The path rises with no saddle."}, {"member": "C₂H₅", "note": "F* + Al(C₂H₅)₃ → C₂H₅* + AlF(C₂H₅)₂. Al goes to a terminal F of the same Hf atom. The Al–F bond is already made at the path's start, and its forming may have a barrier. In r²SCAN+rVV10 this path's own products lie 0.7 eV above the saddle. It's on the prepared surface, which can rebuild to a lower form. Its own record lists a doubt.", "r²SCAN+rVV10": -0.52, "HSE06-D3(BJ)": -0.6, "rev-vdW-DF2": -0.28, "RPBE": 1.07}], "agreement": {"margin": 0.03, "all methods but RPBE": {"on_each_member's_sign": {"agree": 2, "disagree": 0}, "on_each_pair's_order": {"agree": 0, "disagree": 0, "too_close_to_tell": 1}}, "all methods": {"on_each_member's_sign": {"agree": 0, "disagree": 2}, "on_each_pair's_order": {"agree": 0, "disagree": 1}}, "HSE06-D3(BJ) against r²SCAN+rVV10": {"on_each_member's_sign": {"agree": 2, "disagree": 0}, "on_each_pair's_order": {"agree": 1, "disagree": 0}, "mean_difference": -0.075, "mean_absolute_difference_as_percent_of_the_mean_size": 15.6, "mean_absolute_difference_in_changes_between_members_as_percent_of_their_mean_size": 12.5}, "rev-vdW-DF2 against r²SCAN+rVV10": {"on_each_member's_sign": {"agree": 2, "disagree": 0}, "on_each_pair's_order": {"agree": 0, "disagree": 0, "too_close_to_tell": 1}, "mean_difference": 0.21, "mean_absolute_difference_as_percent_of_the_mean_size": 43.8, "mean_absolute_difference_in_changes_between_members_as_percent_of_their_mean_size": 75.0}, "RPBE against r²SCAN+rVV10": {"on_each_member's_sign": {"agree": 0, "disagree": 2}, "on_each_pair's_order": {"agree": 0, "disagree": 1}, "mean_difference": 1.36, "mean_absolute_difference_as_percent_of_the_mean_size": 284.4, "mean_absolute_difference_in_changes_between_members_as_percent_of_their_mean_size": 562.5}}}, {"quantity": "the adsorption energy, in eV", "methods_and_checks": ["A model of a step in thermal atomic layer etching. Materials and reagents are varied systematically, so this pair needn't be a known or workable etch. A star marks what is bound to the surface. Each gas is the one written molecule, though some would condense or form dimers, as those of Al and Ga do strongly. Plane-wave PAW DFT on slabs in the DFT code, with no zero-point terms. A learned potential proposed the structures, r²SCAN+rVV10 converged them, and any other method is a single point on those. This sort missed our check against the temperatures at which chlorosilanes begin to exchange Cl for F on fluoride powders, which tests only an order. Over 14 cases, the path's highest point over the free reagent in r²SCAN+rVV10 put 16 of 22 like pairs (73%) in the measured order, where the mark was 75% and chance gives 50%. No other reagent or sort of surface was tested. Si(CH₃)₄, which doesn't react, lay above SiCl₄ on 5 of the 5 fluorides that have both values, where the mark was 5 of 6. No single step's measured barrier was found. RPBE has no dispersion term, so can put a state that dispersion binds, as it does a large adsorbed molecule, far too high. The methods' agreement is therefore also counted without it. A search with twice the effort and another seed led DFT to a highest saddle or a product over 0.1 eV lower in 8 of 28 repeated cases (by up to 1.19 eV), and to another sort of outcome in 3. On bare oxides alone, it found a lower one in 4 of 7. "], "members": [{"member": "CH₃", "note": "F* + Al(CH₃)₃ → CH₃* + AlF(CH₃)₂. The gas is bound as an adduct, by its Al to the surface's F. It's on the prepared surface, which can rebuild to a lower form. Its own record lists a doubt. In the adsorbed complex, from which the barrier counts, F131 has swung 2.7 Å aside to bridge to Hf104, and a CH₃ already bridges to the reacting atom, with its Al–C bond 18% longer than in the gas. The barrier includes undoing both. No path straight on from that complex was calculated, so the exchange may be easier. In rev-vdW-DF2 and RPBE the path's start lies below that complex. ", "r²SCAN+rVV10": -0.92, "HSE06-D3(BJ)": -0.95, "rev-vdW-DF2": -0.56, "RPBE": 0.72, "ωB97M-V": -0.95}, {"member": "Cl", "note": "F* + AlCl₃ → Cl* + AlFCl₂. The gas is bound as an adduct, by its Al to the surface's F. It's on the prepared surface, which can rebuild to a lower form. Its own record lists a doubt.", "r²SCAN+rVV10": -1.42, "HSE06-D3(BJ)": -1.51, "rev-vdW-DF2": -1.09, "RPBE": -0.03, "ωB97M-V": -1.46}, {"member": "C₂H₅", "note": "F* + Al(C₂H₅)₃ → C₂H₅* + AlF(C₂H₅)₂. The gas is bound as an adduct, by its Al to the surface's F. It's on the prepared surface, which can rebuild to a lower form. Its own record lists a doubt. In the adsorbed complex, from which the barrier counts, F131 has swung 2.7 Å aside to bridge to Hf104, and a C₂H₅ already bridges to the reacting atom, with its Al–C bond 16% longer than in the gas. The barrier includes undoing both. No path straight on from that complex was calculated, so the exchange may be easier. ", "r²SCAN+rVV10": -1.17, "HSE06-D3(BJ)": -1.25, "rev-vdW-DF2": -0.79, "RPBE": 0.87}], "agreement": {"margin": 0.03, "all methods but RPBE": {"on_each_member's_sign": {"agree": 3, "disagree": 0}, "on_each_pair's_order": {"agree": 3, "disagree": 0}}, "all methods": {"on_each_member's_sign": {"agree": 0, "disagree": 2, "too_close_to_tell": 1}, "on_each_pair's_order": {"agree": 2, "disagree": 1}}, "HSE06-D3(BJ) against r²SCAN+rVV10": {"on_each_member's_sign": {"agree": 3, "disagree": 0}, "on_each_pair's_order": {"agree": 3, "disagree": 0}, "mean_difference": -0.0667, "mean_absolute_difference_as_percent_of_the_mean_size": 5.7, "mean_absolute_difference_in_changes_between_members_as_percent_of_their_mean_size": 12.0}, "rev-vdW-DF2 against r²SCAN+rVV10": {"on_each_member's_sign": {"agree": 3, "disagree": 0}, "on_each_pair's_order": {"agree": 3, "disagree": 0}, "mean_difference": 0.357, "mean_absolute_difference_as_percent_of_the_mean_size": 30.5, "mean_absolute_difference_in_changes_between_members_as_percent_of_their_mean_size": 10.0}, "ωB97M-V against r²SCAN+rVV10": {"on_each_member's_sign": {"agree": 2, "disagree": 0}, "on_each_pair's_order": {"agree": 1, "disagree": 0}, "mean_difference": -0.035, "mean_absolute_difference_as_percent_of_the_mean_size": 3.0, "mean_absolute_difference_in_changes_between_members_as_percent_of_their_mean_size": 2.0}, "RPBE against r²SCAN+rVV10": {"on_each_member's_sign": {"agree": 0, "disagree": 2, "too_close_to_tell": 1}, "on_each_pair's_order": {"agree": 2, "disagree": 1}, "mean_difference": 1.69, "mean_absolute_difference_as_percent_of_the_mean_size": 144.4, "mean_absolute_difference_in_changes_between_members_as_percent_of_their_mean_size": 130.0}}}, {"quantity": "the reaction energy, in eV", "methods_and_checks": ["A model of a step in thermal atomic layer etching. Materials and reagents are varied systematically, so this pair needn't be a known or workable etch. A star marks what is bound to the surface. Each gas is the one written molecule, though some would condense or form dimers, as those of Al and Ga do strongly. Plane-wave PAW DFT on slabs in the DFT code, with no zero-point terms. A learned potential proposed the structures, r²SCAN+rVV10 converged them, and any other method is a single point on those. This sort missed our check against the temperatures at which chlorosilanes begin to exchange Cl for F on fluoride powders, which tests only an order. Over 14 cases, the path's highest point over the free reagent in r²SCAN+rVV10 put 16 of 22 like pairs (73%) in the measured order, where the mark was 75% and chance gives 50%. No other reagent or sort of surface was tested. Si(CH₃)₄, which doesn't react, lay above SiCl₄ on 5 of the 5 fluorides that have both values, where the mark was 5 of 6. No single step's measured barrier was found. RPBE has no dispersion term, so can put a state that dispersion binds, as it does a large adsorbed molecule, far too high. The methods' agreement is therefore also counted without it. A search with twice the effort and another seed led DFT to a highest saddle or a product over 0.1 eV lower in 8 of 28 repeated cases (by up to 1.19 eV), and to another sort of outcome in 3. On bare oxides alone, it found a lower one in 4 of 7. "], "members": [{"member": "CH₃", "note": "F* + Al(CH₃)₃ → CH₃* + AlF(CH₃)₂. It's on the prepared surface, which can rebuild to a lower form. Its own record lists a doubt.", "r²SCAN+rVV10": 0.23, "HSE06-D3(BJ)": 0.17, "rev-vdW-DF2": 0.22, "RPBE": 0.39, "ωB97M-V": 0.18}, {"member": "Cl", "note": "F* + AlCl₃ → Cl* + AlFCl₂. It's on the prepared surface, which can rebuild to a lower form. Its own record lists a doubt. ", "r²SCAN+rVV10": 0.22, "HSE06-D3(BJ)": 0.12, "rev-vdW-DF2": 0.18, "RPBE": 0.31, "ωB97M-V": 0.2}, {"member": "C₂H₅", "note": "F* + Al(C₂H₅)₃ → C₂H₅* + AlF(C₂H₅)₂. It's on the prepared surface, which can rebuild to a lower form. Its own record lists a doubt.", "r²SCAN+rVV10": 0.15, "HSE06-D3(BJ)": 0.06, "rev-vdW-DF2": 0.16, "RPBE": 0.4}], "agreement": {"margin": 0.03, "all methods but RPBE": {"on_each_member's_sign": {"agree": 3, "disagree": 0}, "on_each_pair's_order": {"agree": 1, "disagree": 0, "too_close_to_tell": 2}}, "all methods": {"on_each_member's_sign": {"agree": 3, "disagree": 0}, "on_each_pair's_order": {"agree": 0, "disagree": 1, "too_close_to_tell": 2}}, "HSE06-D3(BJ) against r²SCAN+rVV10": {"on_each_member's_sign": {"agree": 3, "disagree": 0}, "on_each_pair's_order": {"agree": 2, "disagree": 0, "too_close_to_tell": 1}, "mean_difference": -0.0833, "mean_absolute_difference_as_percent_of_the_mean_size": 41.7, "mean_absolute_difference_in_changes_between_members_as_percent_of_their_mean_size": 50.0}, "rev-vdW-DF2 against r²SCAN+rVV10": {"on_each_member's_sign": {"agree": 3, "disagree": 0}, "on_each_pair's_order": {"agree": 1, "disagree": 0, "too_close_to_tell": 2}, "mean_difference": -0.0133, "mean_absolute_difference_as_percent_of_the_mean_size": 10.0, "mean_absolute_difference_in_changes_between_members_as_percent_of_their_mean_size": 62.5}, "ωB97M-V against r²SCAN+rVV10": {"on_each_member's_sign": {"agree": 2, "disagree": 0}, "on_each_pair's_order": {"agree": 0, "disagree": 0, "too_close_to_tell": 1}, "mean_difference": -0.035, "mean_absolute_difference_as_percent_of_the_mean_size": 15.6, "mean_absolute_difference_in_changes_between_members_as_percent_of_their_mean_size": null}, "RPBE against r²SCAN+rVV10": {"on_each_member's_sign": {"agree": 3, "disagree": 0}, "on_each_pair's_order": {"agree": 0, "disagree": 1, "too_close_to_tell": 2}, "mean_difference": 0.167, "mean_absolute_difference_as_percent_of_the_mean_size": 83.3, "mean_absolute_difference_in_changes_between_members_as_percent_of_their_mean_size": 200.0}}}]}